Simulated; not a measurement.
{"material": "amorphous Hf₅₉Ge₂₂Ta₁₉ oxide", "family": "optical oxide films and glasses", "design": {"base": "Hf", "second": "Ta", "second_percent": 19, "third": "Ge", "third_percent": 22, "fourth": null, "fourth_percent": 0}, "nominal_atomic_percent": {"Ge": 7.11, "Hf": 19.06, "O": 67.69, "Ta": 6.14}, "method": "One cell of this glass, which learned potentials quenched from the melt and DFT then relaxed. One cell's values scatter about the glass's. Springs kept the hot anions from pairing. So fast a quench leaves more disorder than a real glass has, and the composition may really crystallise or unmix. VASP then calculated the cells in r²SCAN+rVV10 at one k-point, without spin. A cell counts as relaxed if no force is over 0.15 eV/Å. A learned potential proposes how the ions follow a strain or a field, and directions in which it slides are pinned. That can leave one cell's modulus a fifth too high. The moduli are Voigt's averages, an upper bound. Neighbours are counted within 1.32 times the cation's usual distance to its three nearest anions, and their means are over the cations. The mean bond length averages each kind of bond's median. The formation energy is from the elements' crystals and molecules, whose runs had their own cutoff and k-meshes, with no correction. The electrons' responses are plain r²SCAN's. The spectrum is of independent electrons on a finer mesh, with the empty bands raised by HSE06's shift. Tauc's line is fitted where α is 30,000 to 200,000 per cm, and no gap is given where it ends well below the cells' lowest transitions. The index is at 633 nm, from ε∞ in a finite field, with that spectrum's dispersion.", "check_against_measurements": {"summary": "Against measurements on dense films and bulk glasses of oxides and oxynitrides, this method's mean error, and its root-mean-square error in a change, were: density 1% low and 5% (45 cases); Young's modulus 18% low and 21% (29 cases); index 1% high and 3% (34 cases); dielectric constant κ 3% low and 37% (76 cases); Tauc gap 13% low and 23% (31 cases, and 1 with no value). Over amorphous materials of all sorts, they were 1% high and 2% for 50 bond lengths, and 1% high and 13% for 53 coordination numbers. No formation energy or thermal conductivity was compared.", "properties": {"density": {"bar": "met", "least_change_taken_as_resolved": "12%"}, "Young's modulus": {"bar": "missed, with an error in a change of 21% (23% among films), against a bar of 11% and 64% for predicting no change", "least_change_taken_as_resolved": "26%"}, "refractive index": {"bar": "missed, with an error in a change of 4.1% among films, against a bar of 3.5% and 19% for predicting no change", "least_change_taken_as_resolved": "7%"}, "dielectric constant κ": {"bar": "missed, with an error in a change of 37% (45% among films), against a bar of 15% and 90% for predicting no change", "least_change_taken_as_resolved": "57%"}, "Tauc gap": {"bar": "missed, with an error in a change of 23%, against a bar of 9% and 39% for predicting no change", "least_change_taken_as_resolved": "26%"}, "mean bond length": {"bar": "missed, with an error in a change of 2.7% among films, against a bar of 2% and 22% for predicting no change", "least_change_taken_as_resolved": "4%"}, "mean coordination number": {"bar": "missed, with an error in a change of 13% (15% among films), against a bar of 10% and 69% for predicting no change", "least_change_taken_as_resolved": "17%"}}}, "atoms_in_the_cell": {"Ge": 7, "Hf": 19, "O": 67, "Ta": 6}, "density_g_per_cm3": 8.031, "youngs_modulus_gpa": 117.272, "mean_coordination": 5.75, "mean_bond_length_angstrom": 2.023, "formation_energy_ev_per_atom": -3.146, "static_dielectric_constant": 15.494, "refractive_index": 2.026, "tauc_gap_ev": 5.063, "bulk_modulus_gpa": 97.718, "shear_modulus_gpa": 45.105, "electronic_dielectric_constant": 3.981, "hse06_gap_between_levels_at_gamma_ev": 4.811, "failures": [], "structure_from_the_learned_potential": {"cubic_cell_side_angstrom": 10.793, "positions_angstrom": {"Ge": [[2.631, 2.259, 6.016], [8.051, 7.033, 6.274], [7.202, 0.269, 2.615], [9.441, 2.173, 4.005], [0.777, 10.191, 10.569], [10.612, 2.525, 0.69], [4.961, 10.493, 6.092]], "Hf": [[7.182, 2.727, 6.614], [6.316, 8.615, 10.705], [2.765, 4.399, 0.402], [9.177, 8.335, 3.443], [8.792, 5.746, 0.693], [4.782, 7.715, 7.492], [1.015, 7.046, 1.461], [10.65, 4.625, 6.305], [1.456, 3.862, 3.5], [2.583, 9.316, 3.923], [4.794, 4.91, 5.92], [7.906, 10.388, 5.931], [1.956, 9.481, 7.656], [9.24, 3.58, 9.033], [1.325, 6.358, 8.941], [1.801, 2.451, 8.74], [8.35, 0.518, 9.393], [3.82, 1.472, 2.901], [9.308, 8.195, 9.303]], "O": [[2.972, 4.867, 4.78], [3.229, 3.273, 2.217], [8.715, 1.227, 2.518], [3.874, 0.1, 4.792], [4.363, 5.676, 7.819], [10.659, 2.206, 8.706], [6.375, 6.556, 6.346], [8.671, 7.031, 7.859], [0.412, 0.711, 0.896], [10.563, 6.855, 10.441], [4.234, 2.935, 6.14], [4.011, 9.74, 7.344], [1.948, 8.679, 5.709], [4.727, 4.532, 10.548], [9.923, 10.025, 10.026], [6.456, 0.964, 10.198], [10.561, 5.039, 8.363], [5.342, 7.255, 1.171], [10.022, 4.209, 0.208], [1.295, 8.986, 0.902], [8.249, 1.584, 5.258], [2.149, 0.918, 7.034], [8.085, 7.485, 0.057], [1.5, 2.765, 0.049], [0.392, 9.043, 3.614], [9.119, 1.973, 10.673], [5.359, 5.66, 3.781], [7.718, 9.946, 3.895], [2.32, 6.415, 0.019], [3.919, 0.795, 1.055], [6.146, 9.157, 6.183], [8.588, 3.688, 3.534], [1.571, 3.441, 6.851], [2.073, 0.104, 2.863], [5.856, 7.126, 9.177], [6.508, 3.986, 5.096], [7.361, 7.297, 3.46], [4.493, 8.763, 3.488], [2.223, 4.457, 9.207], [6.068, 4.028, 7.7], [8.813, 8.481, 5.55], [3.776, 1.886, 9.125], [0.071, 2.566, 2.473], [3.939, 6.955, 5.732], [6.68, 9.872, 1.432], [6.206, 0.849, 6.535], [1.25, 6.23, 6.787], [4.716, 9.569, 9.89], [8.922, 10.6, 7.547], [10.702, 3.167, 4.869], [0.599, 5.537, 4.468], [5.823, 1.264, 3.062], [1.857, 10.737, 9.346], [2.877, 7.794, 8.315], [10.402, 0.635, 4.35], [7.363, 5.218, 1.939], [7.839, 2.188, 8.416], [7.642, 4.904, 9.821], [8.801, 5.86, 5.141], [2.247, 7.356, 3.272], [0.432, 8.354, 8.419], [7.559, 9.403, 9.332], [2.364, 2.191, 4.309], [1.411, 5.053, 1.872], [9.46, 9.613, 1.988], [8.874, 3.851, 6.912], [9.866, 6.78, 2.244]], "Ta": [[0.047, 10.743, 2.688], [2.114, 6.583, 5.145], [5.529, 7.338, 2.968], [4.661, 0.632, 10.173], [5.787, 5.172, 9.19], [7.469, 5.09, 3.832]]}}, "structure_relaxed_by_dft": {"cubic_cell_side_angstrom": 10.779, "positions_angstrom": {"Ge": [[2.632, 2.227, 6.004], [8.049, 7.028, 6.272], [7.195, 0.274, 2.604], [9.436, 2.18, 4.012], [0.801, 10.169, 10.553], [10.595, 2.515, 0.688], [4.973, 10.466, 6.054]], "Hf": [[7.154, 2.715, 6.615], [6.304, 8.592, 10.69], [2.766, 4.403, 0.403], [9.179, 8.337, 3.431], [8.775, 5.738, 0.702], [4.775, 7.724, 7.512], [1.018, 7.03, 1.461], [10.619, 4.631, 6.306], [1.466, 3.869, 3.506], [2.57, 9.316, 3.904], [4.788, 4.912, 5.915], [7.935, 10.379, 5.913], [1.94, 9.495, 7.625], [9.217, 3.578, 9.028], [1.332, 6.36, 8.931], [1.777, 2.472, 8.723], [8.329, 0.525, 9.387], [3.809, 1.477, 2.869], [9.303, 8.199, 9.305]], "O": [[2.968, 4.869, 4.777], [3.218, 3.28, 2.2], [8.719, 1.227, 2.524], [3.856, 0.116, 4.776], [4.359, 5.681, 7.82], [10.624, 2.16, 8.732], [6.373, 6.539, 6.357], [8.687, 7.019, 7.856], [0.413, 0.715, 0.875], [10.554, 6.846, 10.433], [4.236, 2.922, 6.135], [3.994, 9.742, 7.306], [1.944, 8.664, 5.694], [4.726, 4.516, 10.542], [9.926, 10.028, 10.007], [6.367, 0.909, 10.107], [10.567, 5.006, 8.366], [5.338, 7.254, 1.191], [10.011, 4.202, 0.22], [1.299, 8.974, 0.926], [8.234, 1.597, 5.254], [2.076, 0.882, 7.002], [8.067, 7.473, 0.063], [1.502, 2.776, 0.043], [0.391, 9.048, 3.614], [9.07, 1.97, 10.684], [5.351, 5.664, 3.8], [7.696, 9.922, 3.886], [2.33, 6.419, 0.022], [3.913, 0.778, 1.018], [6.163, 9.127, 6.195], [8.605, 3.702, 3.508], [1.568, 3.427, 6.837], [2.077, 0.118, 2.834], [5.871, 7.103, 9.172], [6.507, 3.984, 5.094], [7.375, 7.277, 3.507], [4.497, 8.773, 3.522], [2.229, 4.467, 9.195], [6.053, 4.03, 7.674], [8.833, 8.471, 5.545], [3.739, 1.88, 9.041], [0.098, 2.518, 2.484], [3.933, 6.947, 5.752], [6.666, 9.852, 1.425], [6.22, 0.831, 6.514], [1.226, 6.238, 6.79], [4.7, 9.479, 9.814], [8.923, 10.586, 7.547], [10.692, 3.176, 4.871], [0.605, 5.539, 4.467], [5.812, 1.271, 3.046], [1.945, 10.702, 9.371], [2.866, 7.798, 8.295], [10.369, 0.612, 4.375], [7.331, 5.25, 1.949], [7.818, 2.186, 8.414], [7.648, 4.895, 9.81], [8.815, 5.834, 5.162], [2.255, 7.352, 3.258], [0.437, 8.371, 8.427], [7.564, 9.384, 9.33], [2.365, 2.188, 4.29], [1.396, 5.042, 1.868], [9.451, 9.617, 1.971], [8.854, 3.846, 6.921], [9.85, 6.776, 2.241]], "Ta": [[0.041, 10.766, 2.677], [2.107, 6.592, 5.148], [5.536, 7.349, 2.992], [4.569, 0.569, 10.087], [5.78, 5.158, 9.176], [7.471, 5.092, 3.843]]}}, "run_times": ["melt and quench on the learned potential PET-MAD-S 1.6 (with VASP's single points, to correct its pressure), 6 runs (99 atoms): 6,702 to 9,359 s each on 4 vCPUs (AMD EPYC).", "r²SCAN+rVV10 relaxation in VASP, 6 runs (99 atoms): 515 to 2,202 s each on 16 vCPUs (AMD EPYC, Intel Xeon).", "r²SCAN response to a field in VASP, 4 runs (99 atoms): 994 to 2,669 s each on 16 vCPUs (AMD EPYC, Intel Xeon).", "r²SCAN+rVV10 force constants in VASP, 4 runs (99 atoms): 903 to 2,038 s each on 16 vCPUs (AMD EPYC, Intel Xeon).", "r²SCAN+rVV10 elastic constants in VASP, 6 runs (99 atoms): 2,076 to 3,115 s each on 16 vCPUs (AMD EPYC, Intel Xeon).", "HSE06 levels in VASP, 4 runs (99 atoms): 216 to 459 s each on 16 vCPUs (AMD EPYC).", "r²SCAN optical spectrum in VASP, 4 runs (99 atoms): 481 to 1,182 s each on 16 vCPUs (AMD EPYC, Intel Xeon)."]}